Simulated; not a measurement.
{"formula": "C14H10N2O5Zn", "space_group": "P2/c", "property": "Bader charges", "method": {"name": "r²SCAN+rVV10, with Bader's analysis of the density", "program": "our DFT code", "known_error": "In our tests on over 100 crystals, our DFT code's and VASP's mean charges of an element differed by 0.01 e in the median, and by about 0.3 e at most, in perchlorates, where our DFT code's match a calculation with all the electrons."}, "notes": ["Sites are numbered by element in the order of the structure's list, and are given only where an element's atoms differ by 0.05 e or more.", "A Bader charge is not an oxidation state: in a salt it's usually smaller, and in an alloy it also counts how the atoms share the space.", "Our own script averages the atoms' charges, and gives any maximum of the density on a bond between two like atoms of a non-metal or metalloid to those atoms.", "The remaining notes are on the crystal's structure and ground state.", "The gap in r²SCAN+rVV10 is typically 20 to 30% too narrow, by our tests."], "structure": {"cell": {"a": 14.438, "b": 6.375, "c": 6.872, "beta": 92.32}, "sites": [["N", "4g", 0.4602, 0.0347, 0.4785], ["H", "4g", 0.0286, 0.4076, 0.8481], ["H", "4g", 0.1754, 0.4722, 0.0578], ["H", "4g", 0.2904, 0.1204, 0.3953], ["H", "4g", 0.3341, 0.3927, 0.634], ["H", "4g", 0.4701, 0.3734, 0.099], ["Zn", "2e", 0, 0.1887, 0.25], ["C", "4g", 0.128, 0.0842, 0.9281], ["C", "4g", 0.2228, 0.1681, 0.9701], ["C", "4g", 0.2354, 0.3731, 0.038], ["C", "4g", 0.2994, 0.0389, 0.9474], ["C", "4g", 0.3244, 0.448, 0.0819], ["C", "4g", 0.3882, 0.1128, 0.9957], ["C", "4g", 0.4006, 0.3191, 0.0622], ["O", "2e", 0, 0.4971, 0.25], ["O", "4g", 0.0579, 0.1939, 0.9668], ["O", "4g", 0.1213, 0.097, 0.3537]], "relaxed_in": "r²SCAN+rVV10", "starting_structure": "a measured one from the Crystallography Open Database"}, "values": {"mean_charges_e": {"N": -0.5, "H": 0.2, "Zn": 1.43, "C": 0.28, "O": -1.27}, "charges_of_unlike_sites_e": {"H1": 0.65, "H2": 0.08, "H3": 0.1, "H4": 0.07, "H5": 0.09, "C1": 1.69, "C2": -0.01, "C3": -0.03, "C4": -0.03, "C5": -0.01, "C6": 0.37, "C7": -0.03, "O1": -1.28, "O2": -1.29, "O3": -1.24}, "mean_basin_volumes_Å3": {"N": 14.1, "H": 5.4, "Zn": 9.8, "C": 9.9, "O": 15.8}}, "ground_state": {"method": "r²SCAN+rVV10", "program": "our DFT code", "energy_above_hull_meV_per_atom": 231, "magnetic_order": "none"}, "run_times": {"this_property": ["Our DFT code, r²SCAN+rVV10 single point with Bader charges (64 atoms, 60 k-points): 40 s on 16 vCPUs (AMD EPYC)."]}}